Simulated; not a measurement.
{"material": "amorphous SiO₂/largely crystalline HfO₂ with an oxide layer of 75% Sr and 25% Sc", "family": "dipole layers between amorphous silica and largely crystalline hafnia", "design": {"dopant": "Sc", "codopant": "Sr", "share": 75}, "added_cations_1e14_per_cm2": {"Sc": 1.81, "Sr": 5.44}, "method": "Learned potentials made this structure. NEP89 quenched the two films, and PET-MAD relaxed them, and then, with every mass set to 25 u, melted the middle of the stack at 5000 K, held it at 3200 K for 4.5 ps, cooled it to 1400 K in 9 ps and then to 100 K, and relaxed it. r²SCAN at 500 eV (PAW, Γ point, dipole correction) then relaxed it for up to 12 steps, towards 0.12 eV/Å. Atoms tagged 0 stayed where the potentials put them, and those tagged 2 moved as one body. The undoped stacks' and crystalline oxides' values were calculated beforehand in the DFT code, with the same PAW files. A threshold shift is the vacuum step of a blank, which is the same stack with a layer of HfO₂, less this stack's.", "check_against_measurements": "This method missed its check: for six elements, differences between mean shifts were 0.32 V off, where 0.25 was allowed and predicting no change gives 0.44. That supports a large change's direction, and not its size. The other quantities are unchecked. Measured with Sc alone, in other stacks: −0.05 V for a whole film of its oxide, with fixed charge taken out (Adachi et al., ECS Transactions 11(4), 157, 2007). Measured with Sr alone, in other stacks: the most negative of five caps of unknown dose (Kirsch et al., Applied Physics Letters, 2008), whose shifts were 0.25 to 0.6 V in size (Sivasubramani et al., VLSI Symposium 2007).", "limits": "There is no silicon channel, gate metal or fixed charge, and the layer was put at the interface by hand. The potentials have no explicit long-range electrostatics. PET-MAD's energies favour large dipoles more than r²SCAN's do, so it probably exaggerates differences between layers. The slab's free faces can set its gap. The melt's height is fixed by an assumed volume for each oxide, which the added thickness mostly repeats.", "note": "This is one small glass. Its step scatters from glass to glass by 0.6 to 1.2 V, depending on the layer, so only the mean of many is a prediction. A state's shares are as the DFT code divides it among the atoms, and another division would give other shares.", "zero_of_the_shifts": "The blank only adds HfO₂ to HfO₂, which should shift nothing, yet its vacuum step lies 0.26 ± 0.05 V from that of the stack with no layer, for an unknown cause. So the zero of these shifts is unsure by about that much, and those from the blank were mostly more negative than the measured ones.", "threshold_shift_of_all_cells_V": {"mean": -0.955, "standard_error": 0.077, "cells": 127, "mean_from_the_stack_with_no_layer": -0.691}, "r2SCAN": {"vacuum_step_hafnia_less_silica_eV": 1.358, "slab_gap_eV": 3.651, "highest_filled_state_shares": {"Si": 0.0, "O": 0.95, "Hf": 0.04, "Sr": 0.0, "Sc": 0.0}, "lowest_empty_state_shares": {"Si": 0.12, "O": 0.61, "Hf": 0.02, "Sr": 0.2, "Sc": 0.05}, "threshold_shift_V": -1.754, "largest_force_left_eV_per_angstrom": 0.1, "dopants": {"Sc": {"effective_coordination_number": 5.08, "oxygen_bond_angstrom": 2.08, "share_of_its_oxygens_on_Si": 0.3, "share_of_its_oxygens_on_Hf": 0.7}, "Sr": {"effective_coordination_number": 4.8, "oxygen_bond_angstrom": 2.545, "share_of_its_oxygens_on_Si": 0.64, "share_of_its_oxygens_on_Hf": 0.6}}, "Si_O_Si_bridges": 41, "oxygens_on_one_Si": 14, "O_O_bonds": 0}, "structure_from_the_learned_potentials": {"cell_angstrom": [10.5, 10.5, 30.0], "elements": "Si O O Si Si Si Si O O Si Si O Si O O O O O O Si O O Si O O O O Si O Si O Si O O O O O O Si O O O Si O Si O Si Si O Si O Si Si O O Si O O O O O O O Si O Si O O O O O O O O O O Hf O O O O O O Hf Hf O Hf Hf Hf Hf O Hf O O Hf Hf Hf O O O O O O Hf Hf O O O O O O O Hf O O Hf O O O O O Hf O Hf O O O O O O O Hf O Hf O Hf Hf O O O Hf O Hf Hf O Sr O Sr O Sc Sr Sr Sr O O Sc O O O Sr O", "tags": "11100111110010101000110110011010100010101011100001110010100110110111010111121121121111111211121121112122112111212211122121112212122112112111221111111111111111111", "positions_angstrom": [[9.919, 0.847, 16.173], [4.836, 4.933, 10.215], [4.262, 10.454, 12.381], [3.596, 3.694, 6.555], [5.059, 10.08, 8.375], [7.757, 4.263, 12.077], [2.158, 7.244, 14.135], [10.055, 10.277, 12.313], [8.323, 1.103, 16.042], [1.915, 7.399, 11.169], [6.963, 6.134, 8.142], [6.933, 4.547, 8.432], [0.377, 9.918, 10.988], [4.485, 0.013, 5.164], [6.144, 4.226, 12.444], [4.47, 0.942, 7.678], [1.063, 4.321, 11.492], [0.477, 1.61, 7.822], [4.698, 9.013, 7.227], [1.615, 8.083, 7.013], [0.179, 1.987, 15.313], [10.169, 5.713, 9.321], [4.222, 6.594, 6.508], [8.372, 5.653, 14.773], [7.95, 3.529, 10.624], [10.227, 4.294, 7.164], [6.672, 10.283, 8.541], [3.474, 9.874, 11.135], [3.627, 4.801, 12.497], [5.058, 1.201, 6.161], [5.906, 6.832, 16.111], [3.952, 9.093, 5.763], [10.084, 10.492, 9.682], [4.401, 7.62, 5.227], [2.312, 8.982, 5.804], [0.42, 6.954, 6.941], [1.724, 6.75, 12.629], [8.428, 6.353, 7.439], [4.382, 3.484, 9.636], [5.656, 6.439, 7.25], [0.581, 8.289, 10.864], [4.059, 3.789, 8.102], [2.521, 3.66, 11.986], [3.276, 2.927, 10.708], [7.146, 3.225, 9.284], [4.502, 2.638, 5.711], [7.608, 0.792, 7.642], [0.862, 3.185, 7.639], [8.03, 2.126, 8.514], [7.036, 7.121, 11.18], [1.932, 0.012, 11.091], [0.971, 5.009, 9.998], [9.959, 5.845, 7.68], [2.048, 3.235, 6.538], [5.581, 6.731, 11.88], [10.395, 0.1, 8.075], [6.942, 6.971, 9.555], [1.39, 3.783, 9.065], [3.802, 5.15, 5.906], [3.244, 8.267, 11.157], [2.186, 2.834, 13.292], [8.996, 0.065, 7.213], [0.654, 7.11, 14.786], [5.024, 5.222, 11.791], [0.916, 9.347, 7.814], [6.885, 1.708, 15.579], [5.716, 2.539, 9.695], [6.376, 0.807, 14.281], [6.688, 1.162, 6.326], [2.054, 6.211, 10.087], [2.917, 7.122, 7.422], [7.549, 8.502, 11.78], [3.722, 5.389, 20.103], [4.157, 2.757, 20.488], [9.586, 2.698, 19.815], [6.81, 0.313, 24.836], [4.16, 0.549, 17.194], [6.934, 6.662, 18.545], [8.74, 6.089, 23.196], [6.889, 1.856, 20.023], [2.663, 10.198, 18.316], [10.004, 4.049, 22.454], [3.529, 0.84, 15.242], [0.308, 7.975, 16.629], [2.202, 6.634, 19.337], [4.979, 4.63, 16.906], [3.774, 9.195, 19.809], [7.893, 3.683, 19.447], [0.261, 2.453, 21.388], [5.338, 5.889, 23.705], [9.27, 7.731, 21.053], [5.633, 2.262, 21.787], [9.299, 10.263, 20.249], [3.651, 9.481, 23.664], [7.258, 10.275, 19.954], [10.327, 5.969, 21.781], [7.677, 7.667, 22.49], [1.775, 8.574, 20.052], [6.797, 3.316, 15.245], [3.816, 7.666, 21.257], [6.722, 4.891, 24.679], [1.329, 0.763, 20.714], [0.442, 7.59, 22.96], [5.57, 9.932, 23.645], [5.621, 6.399, 20.125], [6.637, 8.401, 20.779], [7.484, 2.756, 22.746], [6.318, 6.113, 21.964], [4.066, 0.137, 21.008], [5.958, 4.44, 19.528], [2.062, 2.552, 22.58], [5.386, 10.033, 18.739], [2.814, 0.624, 22.408], [6.136, 7.96, 23.816], [10.482, 1.021, 17.692], [8.863, 7.166, 19.026], [8.289, 4.073, 17.566], [6.456, 0.345, 22.028], [4.696, 4.176, 22.682], [4.42, 7.451, 18.579], [3.584, 6.621, 24.208], [2.948, 4.084, 21.672], [8.544, 5.399, 20.26], [0.721, 10.285, 19.09], [8.619, 9.347, 23.107], [9.963, 0.881, 22.551], [0.37, 6.14, 19.681], [8.975, 2.476, 24.785], [2.687, 5.114, 17.871], [1.911, 5.715, 22.173], [4.531, 1.367, 23.232], [4.123, 3.804, 18.679], [2.096, 7.432, 17.337], [8.252, 1.005, 23.666], [3.281, 2.374, 17.592], [10.24, 9.419, 21.947], [8.376, 4.132, 23.881], [9.431, 6.667, 17.122], [1.563, 3.61, 20.229], [10.323, 8.643, 18.422], [2.534, 7.748, 22.963], [1.529, 9.679, 22.712], [7.202, 5.116, 16.209], [3.964, 6.395, 16.682], [3.11, 6.146, 14.89], [1.497, 0.518, 13.836], [2.772, 8.726, 14.156], [4.166, 3.214, 14.976], [4.348, 10.012, 9.786], [4.59, 9.971, 14.351], [9.073, 7.578, 13.493], [7.696, 0.617, 12.138], [10.354, 4.116, 14.235], [5.846, 1.573, 16.811], [8.062, 5.895, 11.791], [6.164, 8.39, 17.536], [10.311, 9.802, 15.678], [7.815, 9.055, 18.399], [8.644, 3.324, 12.972], [0.627, 3.472, 18.052], [4.896, 9.319, 16.213]]}, "structure_after_r2SCAN": {"cell_angstrom": [10.5, 10.5, 30.0], "elements": "Si O O Si Si Si Si O O Si Si O Si O O O O O O Si O O Si O O O O Si O Si O Si O O O O O O Si O O O Si O Si O Si Si O Si O Si Si O O Si O O O O O O O Si O Si O O O O O O O O O O Hf O O O O O O Hf Hf O Hf Hf Hf Hf O Hf O O Hf Hf Hf O O O O O O Hf Hf O O O O O O O Hf O O Hf O O O O O Hf O Hf O O O O O O O Hf O Hf O Hf Hf O O O Hf O Hf Hf O Sr O Sr O Sc Sr Sr Sr O O Sc O O O Sr O", "tags": "11100111110010101000110110011010100010101011100001110010100110110111010111121121121111111211121121112122112111212211122121112212122112112111221111111111111111111", "positions_angstrom": [[10.043, 1.075, 16.263], [4.876, 4.991, 10.191], [4.353, 10.489, 12.399], [3.596, 3.694, 6.555], [5.059, 10.08, 8.375], [7.79, 4.297, 12.068], [2.23, 7.39, 14.215], [10.141, 10.383, 12.343], [8.449, 1.329, 16.074], [1.948, 7.428, 11.242], [6.963, 6.134, 8.142], [6.933, 4.547, 8.432], [0.443, 9.971, 11.021], [4.485, 0.013, 5.164], [6.178, 4.275, 12.41], [4.47, 0.942, 7.678], [1.089, 4.366, 11.505], [0.477, 1.61, 7.822], [4.698, 9.013, 7.227], [1.615, 8.083, 7.013], [0.309, 2.175, 15.361], [10.195, 5.726, 9.313], [4.222, 6.594, 6.508], [8.455, 5.774, 14.826], [7.975, 3.527, 10.625], [10.227, 4.294, 7.164], [6.672, 10.283, 8.541], [3.537, 9.891, 11.18], [3.666, 4.934, 12.475], [5.058, 1.201, 6.161], [6.037, 7.056, 16.217], [3.952, 9.093, 5.763], [10.144, 10.506, 9.692], [4.401, 7.62, 5.227], [2.312, 8.982, 5.804], [0.42, 6.954, 6.941], [1.766, 6.819, 12.724], [8.428, 6.353, 7.439], [4.401, 3.536, 9.649], [5.656, 6.439, 7.25], [0.624, 8.336, 10.932], [4.059, 3.789, 8.102], [2.572, 3.765, 12.026], [3.298, 3.019, 10.736], [7.155, 3.23, 9.294], [4.502, 2.638, 5.711], [7.608, 0.792, 7.642], [0.862, 3.185, 7.639], [8.03, 2.126, 8.514], [7.131, 7.156, 11.174], [2.002, 0.047, 11.108], [0.998, 5.029, 10.004], [9.959, 5.845, 7.68], [2.048, 3.235, 6.538], [5.668, 6.788, 11.862], [10.395, 0.1, 8.075], [6.985, 6.983, 9.543], [1.39, 3.783, 9.065], [3.802, 5.15, 5.906], [3.285, 8.286, 11.21], [2.262, 2.962, 13.346], [8.996, 0.065, 7.213], [0.731, 7.32, 14.879], [5.074, 5.297, 11.77], [0.916, 9.347, 7.814], [6.979, 1.891, 15.651], [5.717, 2.569, 9.697], [6.471, 0.954, 14.372], [6.688, 1.162, 6.326], [2.059, 6.251, 10.132], [2.917, 7.122, 7.422], [7.676, 8.525, 11.76], [3.828, 5.64, 20.224], [4.26, 3.015, 20.615], [9.695, 2.977, 19.947], [6.916, 0.58, 24.956], [4.239, 0.745, 17.275], [7.027, 6.94, 18.677], [8.846, 6.357, 23.315], [6.988, 2.117, 20.141], [2.75, 10.467, 18.434], [10.11, 4.316, 22.574], [3.612, 1.017, 15.302], [0.381, 8.191, 16.733], [2.301, 6.882, 19.455], [5.099, 4.874, 17.007], [3.873, 9.453, 19.922], [7.989, 3.929, 19.566], [0.372, 2.713, 21.526], [5.444, 6.157, 23.825], [9.378, 7.989, 21.176], [5.738, 2.535, 21.924], [9.397, 10.517, 20.366], [3.756, 9.748, 23.783], [7.354, 10.536, 20.075], [10.433, 6.235, 21.915], [7.782, 7.935, 22.609], [1.866, 8.825, 20.151], [6.856, 3.499, 15.334], [3.912, 7.928, 21.355], [6.828, 5.158, 24.799], [1.422, 1.016, 20.825], [0.548, 7.858, 23.079], [5.676, 10.199, 23.765], [5.714, 6.649, 20.25], [6.74, 8.671, 20.888], [7.59, 3.023, 22.866], [6.417, 6.384, 22.074], [4.17, 0.38, 21.13], [6.061, 4.694, 19.618], [2.168, 2.82, 22.7], [5.469, 10.27, 18.827], [2.92, 0.892, 22.528], [6.242, 8.228, 23.935], [10.577, 1.289, 17.784], [8.958, 7.442, 19.153], [8.372, 4.296, 17.674], [6.561, 0.612, 22.148], [4.802, 4.444, 22.802], [4.503, 7.693, 18.682], [3.69, 6.888, 24.327], [3.054, 4.356, 21.803], [8.628, 5.656, 20.365], [0.8, 10.542, 19.203], [8.725, 9.614, 23.227], [10.069, 1.148, 22.67], [0.464, 6.396, 19.784], [9.081, 2.744, 24.905], [2.803, 5.349, 17.987], [2.017, 5.983, 22.293], [4.636, 1.634, 23.352], [4.228, 4.042, 18.811], [2.174, 7.652, 17.428], [8.358, 1.273, 23.786], [3.456, 2.621, 17.632], [10.349, 9.687, 22.076], [8.482, 4.4, 24.0], [9.48, 6.91, 17.224], [1.683, 3.875, 20.341], [10.42, 8.899, 18.506], [2.64, 8.016, 23.083], [1.635, 9.947, 22.831], [7.282, 5.319, 16.314], [4.068, 6.64, 16.795], [3.201, 6.328, 14.991], [1.576, 0.646, 13.908], [2.851, 8.87, 14.17], [4.201, 3.406, 15.161], [4.354, 10.002, 9.782], [4.665, 10.128, 14.434], [9.16, 7.665, 13.532], [7.851, 0.84, 12.317], [10.372, 4.224, 14.258], [5.964, 1.704, 16.887], [8.134, 5.906, 11.774], [6.268, 8.629, 17.654], [10.443, 10.034, 15.777], [7.908, 9.331, 18.504], [8.659, 3.346, 12.98], [0.674, 3.801, 18.2], [4.919, 9.473, 16.299]]}, "run_times": ["melt and quench of 2 cells with the learned potential PET-MAD, 64 runs (161 atoms): 1,983 to 5,101 s each on 4 vCPUs (AMD EPYC, Intel Xeon).", "r²SCAN relaxation, 127 runs (161 atoms): 94 to 748 s each on 16 vCPUs (AMD EPYC, Intel Xeon).", "HSE06 single point, 4 runs (161 atoms): 388 to 964 s each on 16 vCPUs (AMD EPYC, Intel Xeon)."]}